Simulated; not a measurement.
{"formula": "FeNi3Pt12", "space_group": "P4/mmm", "property": "orbital make-up of the electronic states", "method": {"name": "r²SCAN, with Löwdin's projections of the states", "program": "our DFT code", "known_error": "In our tests on 61 crystals, our DFT code and VASP agreed within 0.05 eV on a centre and 1 point on a share nine times in ten, but another choice of orbitals often changes a share by 10 to 60% of itself, and typically moves a centre by 0.1 eV, or by 0.3 for an early metal's d and 0.7 for a metal's p."}, "notes": ["Our DFT code projects the states on free atoms' orbitals, made orthogonal by Löwdin's method, and our own script averages over energy, so counts and shares are approximate.", "A shell's centre is the mean energy of the middle 80% of its filled states, over all its element's atoms, and its marks are the means around their 10% and 90% points. Its count includes its share of the bonds, so a formally empty shell has one too.", "Energies are from the Fermi level, and states are counted down to −12 eV. A shell may have gaps between its marks, so its centre is a mean and needn't be a level. Weight in a distant band can pull a mark far out, and the centre too.", "Densities of states are of both spins, and are converged to about 5%, except beside narrow peaks and in dips. Those at the Fermi level are averaged over about 0.1 eV, so beside a steep edge they take in its tail.", "The rest of the states lies in shells that aren't named, such as most elements' outer s, or in no orbital, as between the atoms. Most metals' empty p shells aren't projected on, so their neighbours' counts and shares take in part of that weight.", "These states are calculated without spin–orbit coupling, which would split Pt 5d.", "The remaining notes are on the crystal's structure and ground state.", "r²SCAN puts the magnetic metals Cr, Fe and Co too low in energy beside many of their compounds, so one that has been made can seem unstable, most of all where that element is among its competing phases.", "r²SCAN can give a metal moments that are too large, or that the real one lacks, and can choose the wrong order."], "values": {"filled_shells": {"Fe 3d": {"electrons_per_atom": 6.4, "centre_eV": -4.1, "lower_mark_eV": -6.2, "upper_mark_eV": -1.3}, "Ni 3d": {"electrons_per_atom": 8.7, "centre_eV": -1.97, "lower_mark_eV": -4.2, "upper_mark_eV": -0.5}, "Pt 5d": {"electrons_per_atom": 9.0, "centre_eV": -3.66, "lower_mark_eV": -6.2, "upper_mark_eV": -1.0}}, "states_at_the_fermi_level_per_eV_per_atom": 1.25, "mean_states_per_eV_per_atom_in_ranges_from_the_fermi_level": {"−1.5 to 0 eV": 1.29, "−0.3 to 0 eV": 1.15, "0 to 0.3 eV": 1.08, "0 to 1.5 eV": 0.68}, "shares_at_the_fermi_level_percent": {"Pt 5d": 60, "Ni 3d": 30, "Fe 3d": 3, "the rest": 7}, "states_at_the_fermi_level_per_eV_per_atom_of_its_element": {"Fe 3d": 0.5, "Ni 3d": 2.02, "Pt 5d": 1.0}}, "structure": {"cell": {"a": 3.863, "c": 15.419}, "sites": [["Fe", "1a", 0, 0, 0], ["Ni", "1b", 0, 0, 0.5], ["Ni", "2g", 0, 0, 0.2521], ["Pt", "1c", 0.5, 0.5, 0], ["Pt", "1d", 0.5, 0.5, 0.5], ["Pt", "2h", 0.5, 0.5, 0.2506], ["Pt", "4i", 0, 0.5, 0.1251], ["Pt", "4i", 0, 0.5, 0.3759]], "relaxed_in": "r²SCAN", "starting_structure": "a calculated one from the Alexandria database"}, "ground_state": {"method": "r²SCAN", "program": "our DFT code", "energy_above_hull_meV_per_atom": 21, "magnetic_order": "ferromagnetic"}, "notes_on_the_results": {"notes": ["Within 1.5 eV of the Fermi level the density of states, per eV and atom and averaged over about 0.1 eV, is highest (1.77) at −1.00 eV. Within 1.5 eV of the Fermi level it is lowest (0.26) at +1.20 eV."]}, "run_times": {"this_property": ["Our DFT code, r²SCAN single point with density of states (16 atoms, 243 k-points, 1,445-point k-mesh for the density of states, spin-polarised): 55 s on 16 vCPUs (AMD EPYC)."]}}